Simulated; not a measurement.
{"formula": "Bi2SbAs3", "space_group": "Pmmn", "property": "orbital make-up of the electronic states", "method": {"name": "r²SCAN+rVV10, with Löwdin's projections of the states", "program": "our DFT code", "known_error": "In our tests on 61 crystals, our DFT code and VASP agreed within 0.05 eV on a centre and 1 point on a share nine times in ten, but another choice of orbitals often changes a share by 10 to 60% of itself, and typically moves a centre by 0.1 eV, or by 0.3 for an early metal's d and 0.7 for a metal's p."}, "notes": ["Our DFT code projects the states on free atoms' orbitals, made orthogonal by Löwdin's method, and our own script averages over energy, so counts and shares are approximate.", "A shell's centre is the mean energy of the middle 80% of its filled states, over all its element's atoms, and its marks are the means around their 10% and 90% points. Its count includes its share of the bonds, so a formally empty shell has one too.", "Energies are from the Fermi level, and states are counted down to −17 eV. A shell may have gaps between its marks, so its centre is a mean and needn't be a level. Weight in a distant band can pull a mark far out, and the centre too.", "Densities of states are of both spins, and are converged to about 5%, except beside narrow peaks and in dips. Those at the Fermi level are averaged over about 0.1 eV, so beside a steep edge they take in its tail.", "The rest of the states lies in shells that aren't named, such as most elements' outer s, or in no orbital, as between the atoms.", "These states are calculated without spin–orbit coupling, which would split Bi 6p and Sb 5p."], "values": {"filled_shells": {"Bi 6s": {"electrons_per_atom": 1.9, "centre_eV": -10.98, "lower_mark_eV": -13.4, "upper_mark_eV": -4.9}, "Bi 6p": {"electrons_per_atom": 2.6, "centre_eV": -3.74, "lower_mark_eV": null, "upper_mark_eV": -1.2}, "Sb 5s": {"electrons_per_atom": 1.8, "centre_eV": -9.07, "lower_mark_eV": -12.5, "upper_mark_eV": -2.7}, "Sb 5p": {"electrons_per_atom": 2.8, "centre_eV": -3.93, "lower_mark_eV": null, "upper_mark_eV": -1.3}, "As 4s": {"electrons_per_atom": 1.8, "centre_eV": -10.75, "lower_mark_eV": -13.2, "upper_mark_eV": -5.6}, "As 4p": {"electrons_per_atom": 3.6, "centre_eV": -3.03, "lower_mark_eV": -7.7, "upper_mark_eV": -0.8}}, "states_at_the_fermi_level_per_eV_per_atom": 0.13, "mean_states_per_eV_per_atom_in_ranges_from_the_fermi_level": {"−1.5 to 0 eV": 0.44, "−0.3 to 0 eV": 0.23, "0 to 0.3 eV": 0.19, "0 to 1.5 eV": 0.44}, "shares_at_the_fermi_level_percent": {"Bi 6p": 38, "As 4p": 32, "Sb 5p": 15, "As 4s": 6, "Sb 5s": 4, "Bi 6s": 3, "the rest": 3}, "states_at_the_fermi_level_per_eV_per_atom_of_its_element": {"Bi 6s": 0.012, "Bi 6p": 0.15, "Sb 5s": 0.028, "Sb 5p": 0.12, "As 4s": 0.016, "As 4p": 0.084}}, "structure": {"origin_choice": 2, "cell": {"a": 4.17, "b": 12.58, "c": 5.94}, "sites": [["Bi", "4e", 0.25, 0.5822, 0.2404], ["Sb", "2a", 0.25, 0.25, 0.2688], ["As", "2a", 0.25, 0.25, 0.7291], ["As", "4e", 0.25, 0.5904, 0.7579]], "relaxed_in": "r²SCAN+rVV10", "starting_structure": "a calculated one from the Alexandria database"}, "ground_state": {"method": "r²SCAN+rVV10", "program": "our DFT code", "energy_above_hull_meV_per_atom": 61, "magnetic_order": "none"}, "notes_on_the_results": {"notes": ["Part of Bi 6p lies far down, among the s bands, which pull its lower mark down to −9.9 eV, so that isn't given as a value.", "Part of Sb 5p lies far down, among the s bands, which pull its lower mark down to −10.0 eV, so that isn't given as a value.", "Within 1.5 eV of the Fermi level the density of states, per eV and atom and averaged over about 0.1 eV, is highest (0.55) at the lower end of that range. Within 1.5 eV of the Fermi level it is lowest (0.095) at −0.05 eV."]}, "run_times": {"this_property": ["Our DFT code, r²SCAN+rVV10 single point with density of states (12 atoms, 162 k-points, 1,056-point k-mesh for the density of states): 40 s on 16 vCPUs (AMD EPYC)."]}}